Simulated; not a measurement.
{"formula": "CaYCuTeSe2", "space_group": "Cmcm", "property": "point defect", "of": {"defect": "Ca vacancy"}, "method": {"name": "r²SCAN+rVV10 supercell at one k-point, searched from several starting structures in PBEsol, corrected for its size, and set against HSE06's band edges", "program": "VASP 6.6.1, with our DFT code for the band edges and the permittivity, and pydefect 0.10.1 for the correction"}, "notes": ["Charges from +2 to −2 were calculated, in a supercell of 60 atoms whose images lie 11.1 Å apart. There, at one mean-value k-point, away from Γ, VASP relaxed 13 defect structures with PBEsol, and then, with r²SCAN+rVV10, the best at each charge that the defect held. A relaxation stops, often at its first step in the second functional, once it is predicted to gain under 4 meV more in the first or 8 meV in the second, and that gain is counted. One that runs out of steps may have up to 50 meV left. The size correction (after Kumagai and Oba) uses a static permittivity of 13.1 to 17.3 by axis.", "At a charge of 0 or above, the vacancy's holes can bond the anions around it in many ways. So further starting structures brought those anions together, or moved one towards the empty site. The most promising new structures, if any, were also relaxed in r²SCAN+rVV10, and count where it finds them clearly lower. A still lower one isn't ruled out.", "The remaining notes are on the crystal's structure and ground state.", "r²SCAN+rVV10 puts Cu's and Ag's filled d levels too high, so such a compound's gap is typically 0.6 to 1.1 eV too narrow, and can close."], "caution": "Some of these results are doubtful; see the notes after them.", "values": {"host_band_gap_eV": 1.47, "stable_charges": [0, -1, -2], "transition_levels": [{"charges": "0/-1", "above_valence_band_eV": 0.03, "below_conduction_band_eV": 1.44, "kind": "shallow acceptor"}, {"charges": "-1/-2", "above_valence_band_eV": 0.13, "below_conduction_band_eV": 1.34, "kind": "shallow acceptor"}], "formation_energy_with_fermi_level_at_valence_band_top_eV": {"0": 1.55, "-1": 1.59, "-2": 1.72}, "formation_energy_with_fermi_level_in_mid_gap_eV": 0.25, "growth_for_these_energies": {"favours_the_defect": "most", "chemical_potentials_from_elements_at_0_K_eV": {"Ca": -3.66}, "in_equilibrium_with": ["the phases into which the crystal would decompose, in its place", "elemental Cu", "solid CaTe from the Materials Project", "solid Cu₇Te₄ from OQMD"]}}, "structure": {"cell": {"a": 4.034, "b": 13.549, "c": 11.07}, "sites": [["Ca", "4c", 0, 0.2187, 0.25], ["Y", "4a", 0, 0, 0], ["Cu", "4c", 0, 0.5242, 0.25], ["Te", "4c", 0, 0.9013, 0.25], ["Se", "8f", 0, 0.3648, 0.5766]], "relaxed_in": "r²SCAN+rVV10", "starting_structure": "a calculated one from the Open Quantum Materials Database"}, "ground_state": {"method": "r²SCAN+rVV10", "program": "our DFT code", "energy_above_hull_meV_per_atom": 41, "magnetic_order": "none"}, "notes_on_the_results": {"notes": ["Aligned by the mean electrostatic potential, HSE06's valence-band top lies 0.36 eV below r²SCAN+rVV10's, and its conduction-band bottom 0.11 eV above r²SCAN+rVV10's, whose gap is 1.00 eV with the supercell's settings. These values leave out spin–orbit coupling, which narrows the ground state's gap by 0.07 eV. Unless it is said below, a deep level stays put while those edges move, so its depth changes by that edge's shift.", "The level (0/−1) is shallow: no deeper state of its hole was found by a search that began in PBEsol, and a hydrogen-like model with a calculated band mass of 0.56 free-electron masses binds it by roughly 0.032 eV. The level (−1/−2) is shallow: no deeper state of its hole was found by a search that began in PBEsol, and a hydrogen-like model with a calculated band mass of 0.56 free-electron masses binds it by roughly 0.13 eV.", "At a charge of −2, its 4 nearest Se (at first 3.01 Å away) move about 0.05 Å outwards, its 2 nearest Te (at first 3.19 Å away) move by under 0.05 Å on average, and its 2 nearest Cu (at first 3.32 Å away) move by under 0.05 Å on average.", "These energies put the crystal 41 meV per atom above its competing phases of other formulas, so it is taken as level with them, which narrows the chemical potentials' range or fixes them.", "With the Fermi level less than 0.61 eV below the conduction-band bottom its energy is below zero, so it would form until it had pushed the Fermi level back."], "on_the_method": {"known_error": "This sort of defect wasn't checked systematically, but donors' levels deeper than 0.1 eV were 0.4 eV from measured ones on average, and anion vacancies' 0.6 eV; formation energies were 0.5 eV off for Schottky and Frenkel pairs, nearly all in halides, and a like calculation of neutral oxygen vacancies was 0.8 eV off."}}, "run_times": {"this_property": ["Our DFT code, r²SCAN single point, 2 runs (12 atoms): 12 s (40 k-points) and 36 s (144 k-points) on 4 vCPUs (AMD EPYC).", "Our DFT code, r²SCAN single point with band energies, 2 runs (12 atoms, 40 k-points): 16 s (bands at 4 k-points) and 27 s (bands at 52 k-points) on 4 vCPUs (AMD EPYC).", "Our DFT code, HSE06 single point with band energies (12 atoms, 81 k-points, bands at 1 k-point): 2.6 min on 16 vCPUs (AMD EPYC).", "Our DFT code, r²SCAN single point with band energies (12 atoms, 96 k-points, bands at 4 k-points): 21 s on 4 vCPUs (Intel Xeon).", "Our DFT code, r²SCAN DFPT Γ-point phonons, permittivity and Born charges with their ground state (12 atoms, 96 k-points, further k-points of its own for the field's response): 2.7 min on 16 vCPUs (Intel Xeon).", "pydefect, finite-size charge corrections, 6 runs: 2 to 3 s each on 4 vCPUs (AMD EPYC), summing to 13 s.", "Its runs, timed or not, include those on the perfect crystal, and any on an element, but not those behind its hull of competing phases."]}}